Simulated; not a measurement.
{"formula": "Ni2Pd5Al", "space_group": "Pbam", "property": "magnetic ground state among collinear orders", "method": {"name": "r²SCAN", "program": "dft", "known_error": "On metals of V to Ni other than oxides and halides in our tests, it told rightly whether a magnet has a net moment or is an antiferromagnet in 82 of 96, made strong magnets' net moments 14% too large on average, and gave moments to 13 of 22 that have no magnetic order. Its competing phases and elements may have used any of our builds. Put on one zero, their energies agreed within 0.13 meV per atom in nine of ten, but about one magnetic run in fifty ended in another state."}, "notes": ["The moments are spins alone, and a site's is that within a sphere whose radius is about 0.4 of its atom's shortest bond.", "A label such as Pd2 counts that element's sites, in the structure's order.", "Plain r²SCAN's moments in the antiferromagnetic metals that we tested were about right where the measured ones are large, but 1 to 2 μB too high where those are about 2 μB or less. Plain r²SCAN also gives moments, small or large, to many metals that have no magnetic order."], "caution": "Some of these results are doubtful; see the notes after them.", "structure": {"cell": {"a": 5.299, "b": 10.405, "c": 3.998}, "sites": [["Ni", "4g", 0.1901, 0.1342, 0], ["Pd", "2b", 0, 0, 0.5], ["Pd", "4g", 0.1911, 0.3895, 0], ["Pd", "4h", 0.0793, 0.7388, 0.5], ["Al", "2d", 0, 0.5, 0.5]], "relaxed_in": "r²SCAN", "starting_structure": "a calculated one from the Alexandria database"}, "values": {"magnetic_order": "antiferromagnetic", "kind_of_order_is_decided_in_this_method": true, "net_moment_μB_per_formula_unit": 0.0, "site_moments_μB": {"Ni": [1.03, -1.03], "Pd2": [0.06, -0.06]}, "list_of_orders": [{"order": "the ground state's order (spins opposed in none of the Ni–Ni pairs at 3.48 Å, none at 3.58 Å and all at 3.98 Å)", "energy_meV_per_magnetic_atom": -7.9}, {"order": "spins opposed in all of the Ni–Ni pairs at 3.48 Å, half at 3.58 Å and none at 3.98 Å", "energy_meV_per_magnetic_atom": -2.4}, {"order": "spins opposed in none of the Ni–Ni pairs at 3.48 Å, half at 3.58 Å and all at 3.98 Å", "energy_meV_per_magnetic_atom": -0.3}, {"order": "parallel spins", "energy_meV_per_magnetic_atom": 0}]}, "ground_state": {"method": "r²SCAN", "program": "dft", "energy_above_hull_meV_per_atom": 44}, "notes_on_the_results": {"notes": ["By their coarse meshes of k-points, the list's energies can be several meV off.", "Spins are parallel out to 3.58 Å, and opposed in all of the Ni–Ni pairs at 4.00 Å and in none at 4.31 Å. The spins form alternating (001) layers, 4.0 Å apart.", "This is the lowest state found from 14 collinear starts. The list's distances and energies, per Ni, are from rougher runs with fewer k-points, on the structure relaxed from parallel spins. With the two compared states relaxed and with the full k-points, this state lies 10.0 meV per Ni below parallel spins. The list leaves out further states, from +1.6 up."]}}